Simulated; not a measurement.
{"formula": "LiBa2PuO6", "space_group": "Fm-3m", "property": "magnetic ground state among collinear orders", "method": {"name": "r²SCAN+U (U = 1 eV on Pu)", "program": "dft", "known_error": "Our tests don't give its error for the magnetic order of a compound of Np or Pu, and it can choose the wrong order, or give one to a crystal that really has none."}, "notes": ["The moments are spins alone, and a site's is that within a sphere whose radius is about 0.4 of its atom's shortest bond.", "The values with spin–orbit coupling rest on a further run, with no atom moved and the spins started along c. All the others leave it out. A small change in an actinide's spin doesn't show that the coupling matters little.", "The moments on plutonium are the spins alone, without the orbital moment, which opposes the spin and is usually as large or larger. The real moments on plutonium, and their order, may be quite different, or they may vanish.", "With spin–orbit coupling a gap in r²SCAN+U is usually too narrow, so it needn't be nearer the real one than the gap without."], "caution": "Some of these results are doubtful; see the notes after them.", "values": {"magnetic_order": "antiferromagnetic", "kind_of_order_is_decided_in_this_method": true, "net_moment_μB_per_formula_unit": 0.0, "site_moments_μB": {"Pu": [1.23, -1.23], "O": [0.08, -0.08]}, "with_spin_orbit": {"sizes_of_spin_moments_μB": {"Pu": 1.13}}, "without_it_on_the_same_k_points": {"sizes_of_spin_moments_μB": {"Pu": 1.23}}, "list_of_orders": [{"order": "the ground state's order (spins opposed in 2/3 of the Pu–Pu pairs at 5.90 Å)", "energy_meV_per_magnetic_atom": -1.5}, {"order": "spins opposed in half of the Pu–Pu pairs at 5.90 Å", "energy_meV_per_magnetic_atom": -1.3}, {"order": "parallel spins", "energy_meV_per_magnetic_atom": 0}, {"order": "no moments", "energy_meV_per_magnetic_atom": 942}]}, "structure": {"cell": {"a": 8.343}, "sites": [["Li", "4a", 0, 0, 0], ["Ba", "8c", 0.25, 0.25, 0.25], ["Pu", "4b", 0.5, 0.5, 0.5], ["O", "24e", 0.2605, 0, 0]], "relaxed_in": "r²SCAN+U (U = 1 eV on Pu)", "starting_structure": "a calculated one from the Alexandria database"}, "ground_state": {"method": "r²SCAN+U", "program": "dft", "energy_above_hull_meV_per_atom": 0}, "notes_on_the_results": {"notes": ["By their coarse meshes of k-points, the list's energies can be several meV off.", "The crystal's relaxation began in space group C2/m with 10 atoms in the primitive cell, and ended within 0.03 Å of the higher symmetry of space group Fm-3m.", "Spins are opposed in 2/3 of the Pu–Pu pairs at 5.90 Å and in none at 8.34 Å. The spins form alternating (100) layers, 4.2 Å apart.", "This is the lowest state found from four collinear starts. The list's distances and energies, per Pu, are from rougher runs with fewer k-points, on the structure relaxed from parallel spins. With the two compared states relaxed and with the full k-points, this state lies 1.6 meV per Pu below parallel spins. In the list, the state at +942 is a metal.", "The electrons with a U may settle in several states, and this is the lowest that a search found in this cell."]}}